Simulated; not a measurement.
{"title": "Selective deposition: RuO₄ [ruthenium tetroxide] on a layer of the inhibitor SiMe₂(nOct)(NMe₂) [(dimethylamino)dimethyl(octyl)silane] on methylated amorphous SiO₂ (a model of SiOCH), with 2.8 Si–CH₃ and 1.4 OH per nm²", "layer": {"each_molecule_binds_by": "SiMe₂(nOct)(NMe₂) + H* → SiC₁₀H₂₃* + C₂H₇N", "molecules_in_the_full_cell": 1, "molecules_per_nm2": 0.7, "note": "The layer is taken as given here, whether or not it would form and last at a process's temperature."}, "notation": "A star marks what is bound to the surface, and an inhibitor's group is written as its formula in square brackets.", "series": [{"series": "Selective deposition: RuO₄ [ruthenium tetroxide] on a layer of SiMe₂(nOct)(NMe₂) [(dimethylamino)dimethyl(octyl)silane] on each surface", "what_changes": "the surface"}, {"series": "Selective deposition: each precursor on a layer of SiMe₂(nOct)(NMe₂) [(dimethylamino)dimethyl(octyl)silane] on methylated amorphous SiO₂ (a model of SiOCH), with 2.8 Si–CH₃ and 1.4 OH per nm²", "what_changes": "the precursor"}, {"series": "Selective deposition: RuO₄ [ruthenium tetroxide] on a layer of each inhibitor on methylated amorphous SiO₂ (a model of SiOCH), with 2.8 Si–CH₃ and 1.4 OH per nm²", "what_changes": "the inhibitor"}], "method": {"slab": "The slab was cut from a glass that the learned potential PET-MAD-S 1.6 quenched from the melt, and that r²SCAN+rVV10 relaxed to zero stress. Its lower part is held, and the cut bonds there are capped with H or OH. That potential chose which silanols to condense, and CH₃ then took the place of four of the six OH that were left. One OH lies in the open, and the other is sheltered, on a Si that also bears a CH₃. r²SCAN+rVV10 relaxed that, and found none of a learned potential's annealed forms lower. Learned potentials proposed the layer's packing. For this record DFT relaxed all but the 34 held atoms of the slab's 142 (Si₃₀C₁₄H₄₂O₅₆), in a periodic cell of 12.05 by 12.04 Å at 91° (1.45 nm²) that is 27.5 Å high.", "dft": "Plane-wave PAW DFT, with a cutoff of 540 eV (around which the plane waves fade out), the Γ point alone, Gaussian smearing of 0.01 eV and a dipole correction. Each gas is one molecule in a box, at the same cutoff. Structures were converged on r²SCAN+rVV10's own forces, to 0.05 eV/Å, or at worst 0.1, unless a doubt says otherwise, by our optimiser, in which a learned potential only chooses the next point. Each energy is then a single point with a search for lower electronic states, magnetic ones included. The values in HSE06-D3(BJ), optB88-vdW and rev-vdW-DF2 are such single points on r²SCAN+rVV10's structures, and not those methods' own minima or saddles.", "search": "The structures were proposed by the potential PET-MAD (PET-MAD-S 1.6, learned from r²SCAN without spin), with D3(BJ) added. For binding, the whole precursor was dropped on the layer from up to 32 starts, and the lowest were briefly annealed with the layer. A reaction's own start counts as bound too, unless the potential's way in to it has a hump that would hinder it. A lower start behind such a hump is noted, or listed as a reaction if it binds by over 1.8 eV. Each search's energies count from the lowest, in DFT, of a few forms of the layer alone, among them any lower one that it had itself made. These reactions were searched, unless a note says otherwise: the sort that is fastest on the clean face and up to two others, at the roomiest places that the layer leaves, and the likeliest of a few sorts of attack on the inhibitor. For each, the precursor was lowered into the layer from up to 32 starts, held with its bonds half made, and annealed. The lowest structures were climbed to saddles, or scanned along those bonds. Where the top was low, the precursor was also drawn back out by stages, to look for a higher point on its way in. DFT then converged the best path's top and its products, but didn't follow the path between them. A saddle has a negative curvature in DFT along the reacting bonds, and may have soft unstable motions besides. Where none was reached, the top is a structure that springs held, without the springs' energy, which can lie above or below the true saddle. Where the way in has a top too, the values are for the one whose free energy at 500 K is estimated to be higher, and each rate takes whichever is higher by its own method and temperature. A second learned potential also annealed some of the best structures, and its structure is used where DFT found that clearly lower. A lower pose or path, or another reaction altogether, may exist.", "states": "All of these are r²SCAN+rVV10's, unless a key names another method. An atom's number is its place in the cell, and a bonded neighbour is any atom within about 1.3 times the sum of the covalent radii, which at a saddle can be a mere contact. Energies count from the surface before the step, with any arriving gas far away. Atoms' moments are Hirshfeld's. A slab's gap and edges are those of the whole thin slab at its k-points, surface states and underside included, so they aren't the material's own. The dipole is the whole cell's, and is positive where its positive end is on top. The room above a site is the mean distance to the inhibitors' nearest heavy atom from points 1.5, 3 and 4.5 Å above it, each counted up to 6 Å. Positions are those of the precursor and the atoms that hold it, with the vacuum along +z.", "rates": "Rates are by transition-state theory, from each named method's energies on r²SCAN+rVV10's structures, with a value for each temperature. The spread is the range of the methods' logarithms. rev-vdW-DF2 and optB88-vdW are close kin, so their agreement shows little. Gases are ideal, with their translation, rigid rotation, symmetry number and spin. Calculated vibrations are r²SCAN+rVV10's harmonic ones, of the whole molecule and of the surface's light atoms that it engages. A small imaginary one counts as real, and any under 50 cm⁻¹ is raised to that. Vibrations from the clean face are r²SCAN+rVV10's harmonic ones for the same sort of state without the inhibitor, so they leave out any entropy that crowding takes. Estimated vibrations come from a rule of ours, which turns a gas's rigid motions into soft vibrations and is fitted to calculated ones, so their prefactors are only typical ones. On 919 calculated states, most of them outside that fit, it misses the free energy's thermal part by 12% on average (about 13-fold in a rate at 280 °C), and by far more with bulky ligands, so it's shifted to match a like calculated state where there is one. Every site is taken to cover 0.2 nm², to match the calculated one, to ignore its neighbours and to trap each molecule that strikes it while it's empty. Desorption follows from that by detailed balance. “At once” marks a constant over kT/h, about 10¹³ s⁻¹, where this theory fails and no spread is given. A reaction's rate is how fast an unreacted site is converted for good, if that were its only reaction. A product can fall back until its by-product leaves, or until a further step uses it up, which is assumed to take a second. Only the time that a site spends unreacted is counted, so a rate can exceed that step's. The rate includes the wait for a molecule, so it can't exceed the collisions, and methods that all reach that limit may still differ on the barrier. Tunnelling, other conformers and a weakly bound molecule's free gliding are left out, so the spread isn't the whole error. These are single steps on an ideal face, and not rates of growth."}, "known_errors": ["This method's transition states missed our check against measurements: r²SCAN+rVV10 put 18 of 19, mostly of small molecules on silicon and metals, lower against the gas than experiments do, and was off by 0.38 eV on average (76% of their mean size, or 3.7 decades in a rate at 250 °C), and rev-vdW-DF2 by 0.30 eV (59%). A second check judged r²SCAN+rVV10's mean errors by pass marks that we fixed beforehand. Its measurements are mostly of small molecules, and its desorptions mostly of weakly bound ones, near 200 K. The 55 free-energy barriers to desorption from metals were 22% off, mostly too high, which passes, but is no better than guessing one value for all (rev-vdW-DF2 was 30% off, mostly too low, and misses). Without Au and Ag r²SCAN+rVV10's error is 32%, which would miss. The 31 on bare oxides and graphite were 18% off, which passes (rev-vdW-DF2 was 29% off, and misses). The 20 prefactors of desorption were 1.5 decades off, mostly too high, which only just passes, but is no better than guessing one value for all. The 16 free-energy barriers to a first reaction on metals were 26% off, mostly too low, which misses (rev-vdW-DF2 was 26% off, mostly too low, and misses). The 14 free-energy barriers to a layer's decomposition on metals were 51% off, mostly too high, which misses, and is no better than guessing one value for all (rev-vdW-DF2 was 50% off, and misses). The worst was four times too high, in a perfect layer that left its fragments no free site, and 3 more layers gave no value. The 10 chances that a precursor reacts at a collision were 4.2 decades off, too high in 8, which misses, and is no better than guessing one value for all (rev-vdW-DF2 was 4.0 decades off, too high in 8, and misses). About half of those references are our estimates from the dose that saturates a face, whereas the calculation is for its best site. The 12 chances that H₂ or CH₄ reacts at a collision with a metal were 1.6 decades off, too high in 12, which passes (rev-vdW-DF2 was 1.0 decades off, too high in 10, and passes). The 43 full layers' densities were 27% off, which misses. On metals the outcome was right for 42 of 43 molecules that react on heating, and 18 of 27 that leave whole, which misses. Another 5 of its slowest cases hadn't ended. No rate was checked for a precursor of Mo, Ru or Hf, on a native oxide, or for any precursor on a layer.", "The layer is one packing in a small periodic cell, on an ideal slab, and a missing molecule repeats in every cell. A real layer has a range of gaps, and boundaries and dirt, and can spread aside to make room. A co-reactant can also change it, as by hydrolysing a silane's remaining ligands. So these numbers don't say whether a real film grows. No barrier in a layer has been checked against a measurement.", "Forty cases on layers were searched again, from another seed and with twice the effort. In r²SCAN+rVV10, 76 bound states moved by 0.06 eV on average (5% of the binding), and three were lower by 0.2 to 0.9 eV. 126 reactions' tops moved by 0.15 eV (13% of their mean distance from the gas's level): 12 were lower by 0.2 to 1.3 eV, and 14 higher by 0.2 to 1.0. So the fastest rate at 250 °C moved over a hundredfold on 17 of 75 faces. Both searches share their potentials and their rules for sites, and can miss the same path.", "Outside the rates, energies are electronic ones, extrapolated to no smearing, with no zero-point, thermal or entropy terms and no spin–orbit coupling. They hold for this slab and coverage, and the slab's size wasn't varied for this case.", "These are calculated steps on ideal slabs, and no forecast of whether or where a film grows, even where the methods agree. A rule that we built on such steps called 22 of 50 published cases of selective deposition rightly (44%), where always saying “no selectivity” gets 25.", "The SiOCH slab may not be in its lowest form. "], "doubts": ["This is one patch of 1.5 nm² of one glass, whose sites differ from each other and from other patches'. It has strained small rings, and hollows about 5 Å deep. Its methyls are all on top, where a real low-k film also has them inside, and often pores."], "on_the_full_layer": {"the_layer_alone": {"room_above_the_roomiest_site_Å": 4.8, "gap_eV": {"r²SCAN+rVV10": 5.34, "HSE06-D3(BJ)": 6.21}, "band_edges_from_the_vacuum_eV": {"r²SCAN+rVV10": {"highest_filled": -6.56, "lowest_empty": -1.23}, "HSE06-D3(BJ)": {"highest_filled": -7.2, "lowest_empty": -0.99}}, "dipole_e_Å": 0.01}, "binding": {"value": {"quantity": "adsorption energy of the whole precursor, which is negative where it binds", "eV": {"r²SCAN+rVV10": -0.44, "HSE06-D3(BJ)": -0.46, "optB88-vdW": -0.51, "rev-vdW-DF2": -0.34}, "agreement": "The slab's 4 methods with dispersion agree on the sign, and span 0.17 eV, or 39% of r²SCAN+rVV10's value."}, "held_by": "no bond or hydrogen bond, going by distances", "shortest_distances_Å": {"its O to the face's H": 2.48}, "height_of_its_Ru_above_the_undisturbed_layer's_highest_heavy_atom_Å": 0.3, "bader_charge_of_the_bound_molecule_e": -0.04}, "reactions": [{"sort": "addition of the face's C–H to two of its oxo ligands", "equation": "C–H* + RuO₄ → C–(RuO₄·H)*", "outcome": "DFT converged a saddle. On the way in between the inhibitors, the potential found no hump that lay above both its own top of the reaction and a level 1.1 eV under the gas.", "doubts": ["Some of these results are doubtful; see the notes after them."], "values": [{"quantity": "energy of the saddle, from the layer and the gas apart", "eV": {"r²SCAN+rVV10": 0.77, "HSE06-D3(BJ)": 0.7, "optB88-vdW": 0.71, "rev-vdW-DF2": 0.83}, "agreement": "The slab's 4 methods with dispersion agree on the sign, and span 0.13 eV, or 17% of r²SCAN+rVV10's value."}, {"quantity": "barrier, from the bound precursor to the saddle", "eV": {"r²SCAN+rVV10": 1.21, "HSE06-D3(BJ)": 1.16, "optB88-vdW": 1.22, "rev-vdW-DF2": 1.17}, "agreement": "The slab's 4 methods with dispersion span 0.06 eV, or 5% of r²SCAN+rVV10's value."}, {"quantity": "that top less the same reaction's on the clean face, each from its own reactants apart, in its own cell and at its own best site, which needn't be the same one", "eV": {"r²SCAN+rVV10": -0.01, "HSE06-D3(BJ)": 0.1, "optB88-vdW": 0.02, "rev-vdW-DF2": 0.0}, "agreement": "The slab's 4 methods with dispersion lie on both sides of zero, and span 0.11 eV."}, {"quantity": "reaction energy with all the products on the surface, from the layer and the gas apart", "eV": {"r²SCAN+rVV10": -0.91, "HSE06-D3(BJ)": -1.65, "optB88-vdW": -0.81, "rev-vdW-DF2": -0.64}, "agreement": "The slab's 4 methods with dispersion agree on the sign, and span 1.01 eV, or 111% of r²SCAN+rVV10's value."}], "states": [{"state": "the reaction's top", "energy_eV": 0.77, "lengths_Å": {"H93–O145": 1.11, "O144–C90": 2.31, "C90–H93": 1.48}, "height_of_its_Ru_above_the_undisturbed_layer's_highest_heavy_atom_Å": 0.7, "bonded_neighbours_Å": {"C90": "H91 1.08, H92 1.10, Si79 1.84", "H93": "O145 1.11", "O144": "Ru143 1.73", "O145": "H93 1.11, Ru143 1.78"}, "bader_charges_e": {"C90": -0.86, "H93": 0.44, "O144": -0.65, "O145": -0.81}, "gap_eV": {"r²SCAN+rVV10": 1.44, "HSE06-D3(BJ)": 2.44}, "dipole_e_Å": -0.23}, {"state": "the products on the surface", "energy_eV": -0.91, "lengths_Å": {"H93–O145": 0.97, "O144–C90": 1.44, "C90–H93": 2.51}, "height_of_its_Ru_above_the_undisturbed_layer's_highest_heavy_atom_Å": 0.4, "bonded_neighbours_Å": {"C90": "H91 1.10, H92 1.10, O144 1.44, Si79 1.88", "H93": "O145 0.97", "O144": "C90 1.44, Ru143 1.87", "O145": "H93 0.97, Ru143 1.87"}, "bader_charges_e": {"C90": -0.25, "H93": 0.58, "O144": -0.93, "O145": -0.97}, "gap_eV": {"r²SCAN+rVV10": 1.54, "HSE06-D3(BJ)": 2.92}, "dipole_e_Å": -0.43}], "notes_on_the_results": {"doubts": ["Its saddle wasn't followed down to the reactants and the products."]}}, {"sort": "an attack at a C–H bond of the inhibitor's, whose carbon is bonded to C and Si", "equation": "[C₁₀H₂₂Si]H* + RuO₄ → [C₁₀H₂₂Si]ORuO₂(OH)*"}], "not_searched": ["The clean face's reaction O–H* + RuO₄ → O–RuO₃(OH)* wasn't searched here."], "rates": {"celsius": [150, 250, 350], "gas_pressure_Pa": 10, "log10_collisions_with_a_site_per_second": [4.3, 4.3, 4.2], "the_whole_molecule": {"vibrations": "estimated", "entropy_of_adsorption_J_per_mol_K_at_250_C_and_1_bar": -141, "desorption": {"log10_prefactor_per_second_at_250_C": 15.4, "arrhenius_activation_energy_eV_at_250_C": {"r²SCAN+rVV10": 0.33, "optB88-vdW": 0.4, "HSE06-D3(BJ)": 0.35}, "log10_rate_constant_per_second": {"r²SCAN+rVV10": [11.5, 12.3, 12.7], "rev-vdW-DF2": [12.7, "at once", "at once"], "optB88-vdW": [10.6, 11.6, 12.2], "HSE06-D3(BJ)": [11.2, 12.1, 12.6], "spread": [2.1, null, null]}}, "log10_share_of_sites_taken_if_it_did_not_react": {"r²SCAN+rVV10": [-7.2, -8.0, -8.5], "rev-vdW-DF2": [-8.4, -8.9, -9.3], "optB88-vdW": [-6.3, -7.3, -7.9], "HSE06-D3(BJ)": [-6.9, -7.8, -8.4], "spread": [2.1, 1.6, 1.4]}}, "reactions": [{"equation": "C–H* + RuO₄ → C–(RuO₄·H)*", "note": "By r²SCAN+rVV10 at 350 °C its product mostly falls back, so its rate rests on the assumed further step, and would be higher if that is quicker.", "vibrations": "calculated and from the clean face and estimated", "over_its_transition_state_from_the_bound_molecule": {"log10_prefactor_per_second_at_250_C": 11.8, "log10_rate_constant_per_second": {"r²SCAN+rVV10": [-1.2, 1.2, 2.9], "rev-vdW-DF2": [-0.7, 1.7, 3.3], "optB88-vdW": [-1.3, 1.2, 2.9], "HSE06-D3(BJ)": [-0.6, 1.8, 3.4], "spread": [0.7, 0.6, 0.5]}}, "log10_rate_per_site_per_second_if_it_were_the_only_reaction": {"r²SCAN+rVV10": [-8.4, -6.8, -6.5], "rev-vdW-DF2": [-9.1, -7.9, -8.6], "optB88-vdW": [-7.6, -6.5, -7.3], "HSE06-D3(BJ)": [-7.6, -6.1, -5.0], "spread": [1.5, 1.8, 3.6]}}, {"equation": "[C₁₀H₂₂Si]H* + RuO₄ → [C₁₀H₂₂Si]ORuO₂(OH)*, where the inhibitor's group is in square brackets", "note": "By r²SCAN+rVV10 at 250 °C its product mostly falls back, so its rate rests on the assumed further step, and would be higher if that is quicker.", "vibrations": "calculated and estimated", "over_its_transition_state_from_the_bound_molecule": {"log10_prefactor_per_second_at_250_C": 12.1, "arrhenius_activation_energy_eV_at_250_C": {"r²SCAN+rVV10": 0.86, "rev-vdW-DF2": 0.84, "optB88-vdW": 0.83, "HSE06-D3(BJ)": 0.79}, "log10_rate_constant_per_second": {"r²SCAN+rVV10": [1.9, 3.8, 5.2], "rev-vdW-DF2": [2.1, 4.0, 5.3], "optB88-vdW": [2.3, 4.2, 5.4], "HSE06-D3(BJ)": [2.7, 4.5, 5.7], "spread": [0.8, 0.7, 0.5]}}, "log10_reverse_rate_constant_per_second": {"r²SCAN+rVV10": [-2.1, 0.9, 3.0], "rev-vdW-DF2": [0.5, 3.0, 4.7], "optB88-vdW": [0.5, 3.0, 4.7], "HSE06-D3(BJ)": [-10.0, -5.5, -2.4], "spread": [10.5, 8.5, 7.1]}, "log10_rate_of_first_reaching_its_product_per_site_per_second": {"r²SCAN+rVV10": [-5.3, -4.2, -3.4], "rev-vdW-DF2": [-6.2, -4.9, -4.0], "optB88-vdW": [-4.0, -3.1, -2.5], "HSE06-D3(BJ)": [-4.3, -3.3, -2.6], "spread": [2.2, 1.8, 1.5]}, "log10_rate_per_site_per_second_if_it_were_the_only_reaction": {"r²SCAN+rVV10": [-5.3, -5.1, -6.3], "rev-vdW-DF2": [-6.8, -7.9, -8.7], "optB88-vdW": [-4.6, -6.1, -7.2], "HSE06-D3(BJ)": [-4.3, -3.3, -2.6], "spread": [2.5, 4.6, 6.1]}}]}}, "run_times": ["annealing of the layer with the learned potential PET-MAD and D3(BJ) (142 atoms): 387 s on 16 vCPUs (AMD EPYC).", "search for the precursor's poses on the layer with the learned potential PET-MAD and D3(BJ) (147 atoms): 815 s on 16 vCPUs (AMD EPYC).", "search for the precursor's reaction in the layer with the learned potential PET-MAD and D3(BJ), 2 runs (147 atoms): 1,467 to 1,719 s each on 16 vCPUs (AMD EPYC, Intel Xeon).", "r²SCAN+rVV10 relaxation of a molecule in the DFT code, with the learned potential PET-MAD choosing the steps (5 atoms): 27 s on 8 vCPUs (AMD EPYC).", "r²SCAN+rVV10 single point of a molecule in the DFT code, with a search for lower electronic states (5 atoms): 35 s on 8 vCPUs (AMD EPYC).", "r²SCAN+rVV10 relaxation, with the learned potential PET-MAD choosing the steps, 9 runs (142 to 147 atoms): 43 to 280 s each on 16 vCPUs (AMD EPYC, Intel Xeon).", "anneals by molecular dynamics, and relaxations with a learned potential, and not DFT, 5 runs (147 atoms): 80 to 160 s each on one shared H100.", "r²SCAN+rVV10 single point, with a search for lower electronic states, 6 runs (142 to 147 atoms): 49 to 170 s each on 16 vCPUs (AMD EPYC).", "r²SCAN+rVV10 search for a saddle in the DFT code, with the learned potential PET-MAD choosing the steps, 2 runs (147 atoms): 125 to 301 s each on 16 vCPUs (AMD EPYC, Intel Xeon).", "rev-vdW-DF2 single point, with a search for lower electronic states (142 atoms): 135 s on 16 vCPUs (Intel Xeon).", "optB88-vdW single point, with a search for lower electronic states (142 atoms): 81 s on 16 vCPUs (Intel Xeon).", "HSE06-D3(BJ) single point, with a search for lower electronic states (142 atoms): 955 s on 16 vCPUs (Intel Xeon).", "rev-vdW-DF2 single point of a molecule in the DFT code, with a search for lower electronic states (5 atoms): 14 s on 8 vCPUs (AMD EPYC).", "optB88-vdW single point of a molecule in the DFT code, with a search for lower electronic states (5 atoms): 13 s on 8 vCPUs (AMD EPYC).", "HSE06-D3(BJ) single point of a molecule in the DFT code, with a search for lower electronic states (5 atoms): 16 s on 8 vCPUs (AMD EPYC).", "rev-vdW-DF2 single points on 5 structures in the DFT code, with a search for lower electronic states (147 atoms): 1,364 s on 16 vCPUs (Intel Xeon).", "optB88-vdW single points on 5 structures in the DFT code, with a search for lower electronic states (147 atoms): 412 s on 16 vCPUs (AMD EPYC).", "HSE06-D3(BJ) single points on 5 structures in the DFT code, with a search for lower electronic states (147 atoms): 3,061 s on 16 vCPUs (Intel Xeon).", "r²SCAN+rVV10 force constants by finite differences in the DFT code, 4 runs (142 to 147 atoms): 294 to 786 s each on 16 vCPUs (AMD EPYC, Intel Xeon).", "r²SCAN+rVV10 force constants by finite differences in the DFT code (5 atoms): 96 s on 8 vCPUs (AMD EPYC)."]}